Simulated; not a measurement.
{"formula": "Zr2(PO4)2(SeO4)", "space_group": "Cc", "property": "surface energy and band edges", "of": {"face": "(0 0 1)", "terminations": ["ZrO, with O at 0.13 Å beneath it as cut", "O, with Zr at 0.17 Å beneath it as cut"]}, "method": {"name": "r²SCAN on a slab, with HSE06 for the band edges that are marked so", "program": "dft", "known_error": "In our tests on ten faces, ionisation energies were on average 0.4 eV off in HSE06 and 0.8 in r²SCAN, and up to 1.1 and 1.7 too low (MgO), and seven faces' affinities 0.3 and 0.4 eV off on average, and up to 0.9 and 1.2; the surface energy is untested."}, "notes": ["The band edges are the crystal's own, and leave out the face's states in the gap, which either side may hold.", "The cut breaks 8.6 Zr–O (2.00 to 2.20 Å) bonds per nm², for the two new faces together.", "The slab's two sides differ, so its energy and stress are their means, and any pair of numbers is in the order of the terminations.", "The slab is bare and stoichiometric. A learned potential (PET-OMat) chose its cut and starting positions, from which r²SCAN relaxed it, with its middle held. A reconstruction may have been missed.", "The remaining notes are on the crystal's structure and ground state.", "The gap in r²SCAN is typically 20 to 30% too narrow, by our tests."], "caution": "Some of these results are doubtful; see the notes after them.", "values": {"mean_surface_energy_J_per_m2": 0.95, "ionisation_energy_eV": [8.28, 8.25], "electron_affinity_eV": [4.12, 4.09], "ionisation_energy_hse06_eV": [9.14, 9.1], "electron_affinity_hse06_eV": [3.71, 3.67], "filled_surface_states_above_valence_top_eV": 0.83, "empty_surface_states_below_conduction_bottom_eV": 0.27, "mean_tensile_surface_stress_averaged_over_directions_N_per_m": 0.1, "outer_atoms_move_out_from_slab_middle_A": [{"Zr": -1.08, "O": -0.39}, {"O": -0.1}]}, "structure": {"cell": {"a": 15.538, "b": 9.019, "c": 9.275, "beta": 124.07}, "sites": [["Zr", "4a", 0, 0.2306, 0], ["Zr", "4a", 0.2155, 0.2543, 0.6441], ["P", "4a", 0.1124, 0.0274, 0.8272], ["P", "4a", 0.2472, 0.3933, 0.3257], ["Se", "4a", 0.4588, 0.0964, 0.8075], ["O", "4a", 0.0332, 0.068, 0.1702], ["O", "4a", 0.0485, 0.1234, 0.8715], ["O", "4a", 0.0617, 0.3231, 0.4692], ["O", "4a", 0.1473, 0.3209, 0.1747], ["O", "4a", 0.1702, 0.1279, 0.7764], ["O", "4a", 0.1859, 0.072, 0.4809], ["O", "4a", 0.2422, 0.4389, 0.7904], ["O", "4a", 0.2549, 0.368, 0.4967], ["O", "4a", 0.3447, 0.3296, 0.3446], ["O", "4a", 0.3646, 0.1668, 0.8156], ["O", "4a", 0.463, 0.0821, 0.3317], ["O", "4a", 0.4433, 0.127, 0.6218]], "relaxed_in": "r²SCAN", "starting_structure": "a guess, made by putting other elements into another crystal's structure, and relaxing or resizing it with learned potentials", "slab": {"atoms": 102, "thickness_A": 23.0, "surface_cell": {"a": 8.98, "b": 8.98, "gamma": 119.7}}}, "ground_state": {"method": "r²SCAN", "program": "dft", "energy_above_hull_meV_per_atom": 0, "magnetic_order": "none"}, "notes_on_the_results": {"notes": ["Relaxing moves O atoms by up to 2.0 Å, so the values are of a face that has rearranged, and may no longer end as it was cut."]}, "run_times": {"this_property": ["The learned potential PET-OMat, first guess at the structure, which DFT may not use (34 atoms): 16 s on 4 vCPUs (AMD EPYC).", "The learned potential PET-OMat, screening and relaxations of candidate slabs, 6 runs: from 2.7 min (at most 128 atoms, 1 face) to 19 min (at most 128 atoms, 13 faces) on 16 vCPUs (AMD EPYC), summing to 41 min.", "r²SCAN single point, 21 runs: from 18 s (34 atoms, 36 k-points) to 13 min (170 atoms, 35 k-points, cell with vacuum) on 16 vCPUs (Intel Xeon), summing to 79 min.", "r²SCAN relaxation in a fixed cell, 2 runs (4 k-points, cell with vacuum, 7 steps): 54 s (68 atoms) and 63 s (102 atoms) on 16 vCPUs (Intel Xeon).", "r²SCAN single point with band energies (102 atoms, 9 k-points, bands at 20 k-points, cell with vacuum): 3.8 min on 16 vCPUs (Intel Xeon).", "r²SCAN single point with band energies, 2 runs (34 atoms, bands at 1 k-point): 29 s (12 k-points) and 34 s (16 k-points) on 4 vCPUs (Intel Xeon).", "HSE06 single point with band energies (34 atoms, 12 k-points, bands at 1 k-point): 83 s on 16 vCPUs (Intel Xeon).", "HSE06 single point (68 atoms, 4 k-points, cell with vacuum): 3.0 min on 16 vCPUs (Intel Xeon).", "Together these used 35 vCPU-hours.", "These runs were for 6 cuts of its faces together."]}}